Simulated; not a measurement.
{"formula": "Ti3CoZn", "space_group": "P2_1/m", "property": "Bader charges", "method": {"name": "r²SCAN, with Bader's analysis of the density", "program": "our DFT code", "known_error": "In our tests on over 100 crystals, our DFT code's and VASP's mean charges of an element differed by 0.01 e in the median, and by about 0.3 e at most, in perchlorates, where our DFT code's match a calculation with all the electrons."}, "notes": ["Sites are numbered by element in the order of the structure's list, and are given only where an element's atoms differ by 0.05 e or more.", "A Bader charge is not an oxidation state: in a salt it's usually smaller, and in an alloy it also counts how the atoms share the space.", "Our own script averages the atoms' charges, and gives any maximum of the density on a bond between two like atoms of a non-metal or metalloid to those atoms.", "Electrons between the atoms, as in an electride, count as an atom's unless the density has a maximum there.", "The remaining notes are on the crystal's structure and ground state.", "r²SCAN puts the magnetic metals Cr, Fe and Co too low in energy beside many of their compounds, so one that has been made can seem unstable, most of all where that element is among its competing phases.", "r²SCAN can give a metal moments that are too large, or that the real one lacks, and can choose the wrong order."], "values": {"mean_charges_e": {"Ti": 0.89, "Co": -1.73, "Zn": -0.94}, "charges_of_unlike_sites_e": {"Ti1": 0.95, "Ti2": 0.54, "Ti3": 1.18}, "mean_basin_volumes_Å3": {"Ti": 12.7, "Co": 18.5, "Zn": 19.9}}, "structure": {"cell": {"a": 6.526, "b": 3.005, "c": 7.949, "beta": 101.27}, "sites": [["Ti", "2e", 0.1349, 0.25, 0.1323], ["Ti", "2e", 0.6709, 0.25, 0.0894], ["Ti", "2e", 0.8002, 0.25, 0.4953], ["Co", "2e", 0.1081, 0.25, 0.7202], ["Zn", "2e", 0.5239, 0.25, 0.7085]], "relaxed_in": "r²SCAN", "starting_structure": "a calculated one from the Alexandria database"}, "ground_state": {"method": "r²SCAN", "program": "our DFT code", "energy_above_hull_meV_per_atom": 134, "magnetic_order": "antiferromagnetic"}, "run_times": {"this_property": ["Our DFT code, r²SCAN single point with Bader charges (20 atoms, 300 k-points, spin-polarised): 2.3 min on 16 vCPUs (Intel Xeon)."]}}